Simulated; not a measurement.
{"formula": "CoNiRh2", "space_group": "I-4m2", "property": "magnetocrystalline anisotropy and orbital moments", "method": {"name": "r²SCAN with spin–orbit coupling, in the projected form, by second variation, summed by tetrahedra", "program": "dft", "known_error": "On 20 ferromagnetic metals in our tests, given their measured structures and orders, it had the measured easy direction for 16 and the anisotropy constant within a factor of two for 10, but another order can reverse its sign. r²SCAN has no unique form for spins that can tilt. On 60 random magnets with small cells, in the DFT code but with smearing, older PAW data and coarser k-meshes, the spin–orbit part in its multicollinear form, which we trust less, differed from the projected form's by a median of 21%, and had the other sign for 6. In the projected form, second variation came within 10% of self-consistent runs for 56 of the 58 of those that had both."}, "notes": ["The anisotropy is for 0 K, and includes the dipolar energy. We haven't tested the orbital moments against measurements.", "An element's sites are numbered as they come in the structure.", "The remaining notes are on the crystal's structure and ground state.", "r²SCAN puts the magnetic metals Cr, Fe and Co too low in energy beside many of their compounds, so one that has been made can seem unstable, most of all where that element is among its competing phases.", "r²SCAN can give a metal moments that are too large, or that the real one lacks, and can choose the wrong order."], "caution": "Some of these results are doubtful; see the notes after them.", "values": {"anisotropy_constant_MJ_per_m3": -0.38, "anisotropy_energy_meV_per_magnetic_atom": -0.059, "easy_plane_at_right_angles_to": "c", "direction_is_clear_of_the_k_point_error": true, "field_that_turns_it_out_of_the_plane_T": 0.84, "spin_magnetisation_T": 1.13, "orbital_moments_μB": {"spins along c": {"Co": 0.087, "Ni": 0.053, "Rh1": 0.069, "Rh2": 0.053}, "spins along [110]": {"Co": 0.095, "Ni": 0.061, "Rh1": 0.061, "Rh2": 0.059}}}, "structure": {"cell": {"a": 3.668, "c": 7.506}, "sites": [["Co", "2a", 0, 0, 0], ["Ni", "2c", 0, 0.5, 0.25], ["Rh", "2b", 0, 0, 0.5], ["Rh", "2d", 0, 0.5, 0.75]], "relaxed_in": "r²SCAN", "starting_structure": "a calculated one from the Alexandria database"}, "ground_state": {"method": "r²SCAN", "program": "dft", "energy_above_hull_meV_per_atom": 39, "magnetic_order": "ferromagnetic"}, "notes_on_the_results": {"notes": ["Spin–orbit coupling is added to the collinear state by second variation. In r²SCAN the spin moments within atomic spheres are Co 2.27, Ni 0.95, Rh1 0.96, Rh2 0.93 μB. The magnetic atoms are taken to be those of Co and Ni.", "The spins lie in the plane at right angles to c. Along c they cost 0.059 meV per magnetic atom more, so K = −0.375 MJ/m³, to within about 0.051 from the k-points and how they are summed.", "In meV per magnetic atom, the energy along [110] less that along c is made of −0.048 from spin–orbit coupling in second variation with smearing, −0.009 from removing the smearing and −0.002 from the dipolar fields between the atoms (without a sample's shape). Half the change in each element's spin–orbit energy is Co −0.104, Ni −0.083, Rh +0.153. That splits what two elements cause together equally between them, and would add up to the first part if second order were exact.", "Orbital moments are means over a site's atoms, projected on orthogonalised (Löwdin) atomic orbitals, in second variation, and positive where parallel to the atom's spin.", "As a magnet it has no easy axis, and so no magnetic hardness.", "The elements' parts nearly cancel, so second variation may be far off a self-consistent result.", "The dipolar part is summed over the spin density of the run without spin–orbit coupling. It leaves out each atom's field on itself, taking an atom to be all the points that lie nearest to it.", "In its projected form, r²SCAN sees the spin density only along the direction that is being tested, so a tilt of the spins away from that direction has no exchange field.", "The finest k-mesh has 23,328 points. The directions' energies are summed on it by tetrahedra, which have no smearing but converge more slowly with the k-mesh. The density, the spin and orbital moments and the elements' shares have a Gaussian smearing of 0.1 eV. The PAW data and the cutoff, of 561 eV, are the defaults of the DFT code.", "The remaining notes are on the crystal's structure and ground state.", "The ground state leaves out spin–orbit coupling, which is strong on Rh, and can change or remove the moments, and with them the order and any gap."]}, "run_times": {"this_property": ["r²SCAN single point (4 atoms, 864 k-points, spin-polarised): 26 s on 4 vCPUs (Intel Xeon).", "NumPy and SciPy, dipolar sum over the spin density: 2 s on 4 vCPUs (Intel Xeon).", "r²SCAN single point with force-theorem magnetic anisotropy, continued from the converged state, 2 runs (4 atoms, 864 k-points, spin-polarised): 2.5 min (6,912-point k-mesh for the non-self-consistent bands) and 6.4 min (23,328-point k-mesh for the non-self-consistent bands) on 4 vCPUs (Intel Xeon).", "Together these used 38 vCPU-minutes."]}}